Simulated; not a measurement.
{"formula": "AgMnVO4", "space_group": "Pnma", "property": "dielectric response", "method": {"name": "r²SCAN+U (U = 1.7 eV on Mn and 1 eV on V) finite displacements for the vibrations and the Born charges, by forces and Berry phases, and HSE06 perturbation theory for the electronic permittivity, at 0 K, in its magnetic order and averaged over that order's domains", "program": "dft", "known_error": "In our tests of this method on magnetic insulators in which HSE06 gave a value, most of them with a U, the electronic permittivity was typically 5% from the measured one (12 crystals, whose mean errors reached 10%), and the static one typically 7% (15, many measured at room temperature, whose mean errors reached 21%)."}, "notes": ["Perturbation theory here doesn't take r²SCAN with spin, so the electronic permittivity is HSE06's, on the same structure.", "The indices and the reflectance, at normal incidence, hold well below the gap and above the vibrations, and the polarisability is by Clausius and Mossotti's relation. A single permittivity is a mean over directions, and the single index and the reflectance follow from the mean electronic permittivity. The principal indices are listed lowest first, and the birefringence is their spread.", "Tensors have x along a and y in the plane of a and b, and a Born tensor is that of the atom at its site's listed position, with a row for each direction of the field. An element's sites are numbered in the structure's order.", "The listed frequencies are harmonic, at Γ and transverse, with each degenerate set given once. Stability away from Γ wasn't calculated.", "The remaining notes are on the crystal's structure and ground state.", "In our tests on oxides, the gap in r²SCAN with a U missed measured ones by 0.5 eV on average, and was about as often too wide as too narrow.", "r²SCAN+U can choose the wrong magnetic order, or give one to a crystal that really has none."], "structure": {"cell": {"a": 9.572, "b": 6.827, "c": 5.363}, "sites": [["Ag", "4c", 0.15, 0.25, 0.4983], ["Mn", "4a", 0, 0, 0], ["V", "4c", 0.3219, 0.25, 0.0198], ["O", "4c", 0.1383, 0.25, 0.0575], ["O", "4c", 0.3814, 0.25, 0.713], ["O", "8d", 0.1153, 0.552, 0.6757]], "relaxed_in": "r²SCAN+U (U = 1.7 eV on Mn and 1 eV on V)", "starting_structure": "a calculated one from the Materials Project"}, "values": {"static_permittivity": 15.4, "electronic_permittivity": 4.59, "ionic_permittivity": 10.8, "refractive_index": 2.14, "principal_refractive_indices": [2.121, 2.152, 2.156], "birefringence": 0.036, "reflectance_below_the_gap": 0.132, "electronic_polarisability_Å3_per_formula_unit": 11.4, "static_permittivity_tensor": [[15.1, 0, 0], [0, 17.3, 0], [0, 0, 13.7]], "electronic_permittivity_tensor": [[4.5, 0, 0], [0, 4.65, 0], [0, 0, 4.63]], "born_charges_e": [{"site": "Ag", "mean": 1.23, "tensor": [[1.1, 0, 0.05], [0, 1.29, 0], [0.22, 0, 1.3]]}, {"site": "Mn", "mean": 2.77, "tensor": [[2.86, 0.46, -0.11], [-0.18, 2.54, 0.4], [0.11, -0.49, 2.89]]}, {"site": "V", "mean": 4.05, "tensor": [[4.05, 0, -0.27], [0, 4.07, 0], [-0.29, 0, 4.03]]}, {"site": "O1", "mean": -2.12, "tensor": [[-3.59, 0, 0.27], [0, -1.33, 0], [0.07, 0, -1.43]]}, {"site": "O2", "mean": -2.13, "tensor": [[-1.65, 0, 0.74], [0, -1.22, 0], [0.83, 0, -3.52]]}, {"site": "O3", "mean": -1.9, "tensor": [[-1.38, -0.5, 0.49], [-0.81, -2.68, 1.11], [0.43, 0.79, -1.64]]}], "infrared_active_frequencies_cm-1": [58, 62, 73, 83, 85, 86, 117, 132, 133, 149, 164, 187, 200, 212, 216, 220, 238, 263, 275, 289, 324, 342, 354, 359, 371, 394, 428, 432, 696, 705, 740, 742, 792, 838, 855], "permittivity_that_each_adds": [0.23, 2.56, 0.22, 0.18, 0.29, 0.4, 0.03, 1.23, 0.17, 1.46, 0.37, 0.02, 0.0, 0.14, 0.48, 0.32, 0.29, 0.32, 0.21, 0.04, 0.02, 0.04, 0.04, 0.05, 0.09, 0.11, 0.05, 0.06, 0.44, 0.1, 0.28, 0.01, 0.43, 0.07, 0.04], "other_optical_frequencies_cm-1": [47, 56, 56, 58, 61, 69, 83, 88, 99, 125, 139, 147, 157, 161, 181, 181, 197, 201, 209, 223, 226, 233, 269, 271, 273, 309, 328, 332, 347, 347, 357, 358, 375, 396, 400, 404, 421, 683, 724, 726, 777, 811, 818, 827, 835, 866], "highest_polar_longitudinal_frequency_cm-1": 901}, "ground_state": {"method": "r²SCAN+U", "program": "dft", "energy_above_hull_meV_per_atom": 11, "magnetic_order": "antiferromagnetic"}, "notes_on_the_results": {"notes": ["Of the 10.8 that the ions add to the mean permittivity, 2.56 comes from the vibration at 62 cm⁻¹ (kinetic energy 90% Mn), 1.46 from that at 149 cm⁻¹ (49% Mn, 30% O and 14% V) and 1.23 from that at 132 cm⁻¹ (68% Mn and 20% O). The lowest vibration that adds 0.1 or more is at 58 cm⁻¹ (93% Ag), and adds 0.23. The polar vibrations' mean frequency, weighted by what each adds and taken over inverse squares, is 99 cm⁻¹.", "The lowest optical vibration's kinetic energy is 60% Ag, 22% Mn and 15% O, and the highest one's 81% O and 19% V.", "The structure's symmetry forbids piezoelectricity.", "A comparison in PBEsol, with a U of 3.9 eV on Mn and 2.4 eV on V, on the crystal relaxed again, gave no result. One of its runs stopped before its end. That relaxation, and any run in PBEsol with phonons or Berry phases, count in this record's times, but not in its values."]}, "run_times": {"this_property": ["r²SCAN+U finite-difference Γ-point phonons with their ground state (56 atoms, 24 k-points, spin-polarised): 2.7 h on 16 vCPUs (AMD EPYC).", "r²SCAN+U single point with Berry-phase polarisation, 51 runs (56 atoms, 45 k-points, spin-polarised): 9.6 to 43 min each on 16 vCPUs, summing to 18 h.", "HSE06 single point (56 atoms, 8 k-points, spin-polarised): 4.0 min on 16 vCPUs (AMD EPYC).", "HSE06 DFPT permittivity and Born charges with their ground state (56 atoms, 8 k-points, spin-polarised): 84 min on 32 vCPUs (AMD EPYC).", "PBEsol+U single point, 2 runs (56 atoms, spin-polarised): 2.2 min (16 k-points) and 4.8 min (60 k-points) on 4 vCPUs (Intel Xeon Platinum 8488C).", "PBEsol+U relaxation (56 atoms, 16 k-points, spin-polarised, 6 steps): 6 s on one H100 GPU.", "PBEsol+U single point with band energies (56 atoms, 60 k-points, bands at 41 k-points, spin-polarised): 7 s on one H100 GPU.", "PBEsol+U single point with band energies (56 atoms, 60 k-points, bands at 21 k-points, spin-polarised): 2.4 min on 16 vCPUs (Intel Xeon).", "PBEsol+U single point with band energies (56 atoms, 60 k-points, bands at 7 k-points, spin-polarised): 3.5 min on 4 vCPUs (Intel Xeon 6975P-C).", "PBEsol+U DFPT Γ-point phonons, permittivity and Born charges with their ground state, unfinished (56 atoms, 24 k-points, spin-polarised): 75 min on 32 vCPUs (AMD EPYC).", "Together these used 425 vCPU-hours and 13 s of an H100."]}}